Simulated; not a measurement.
{"formula": "KCu2NbSe4", "space_group": "Ama2", "property": "point defect", "of": {"defect": "Se vacancy", "site": ["Se", "4b", 0.25, 0.2868, 0.4904]}, "method": {"name": "r²SCAN+rVV10 supercell at one k-point, searched from several starting structures in PBEsol, corrected for its size, and set against HSE06's band edges", "program": "VASP 6.6.1, with our DFT code for the band edges and the permittivity, and pydefect 0.10.1 for the correction", "known_error": "Seven anion vacancies' levels were 0.6 eV from measured ones on average; formation energies were 0.5 eV off for Schottky and Frenkel pairs, nearly all in halides, and a like calculation of neutral oxygen vacancies was 0.8 eV off."}, "notes": ["The remaining notes are on the crystal's structure and ground state.", "r²SCAN+rVV10 puts Cu's and Ag's filled d levels too high, so such a compound's gap is typically 0.6 to 1.1 eV too narrow, and can close."], "caution": "Some of these results are doubtful; see the notes after them.", "values": {"host_band_gap_eV": 2.21, "stable_charges": [1, 0, -1], "further_charges_may_be_stable": true, "transition_levels": [{"charges": "+1/0", "above_valence_band_eV": 0.9, "below_conduction_band_eV": 1.31}, {"charges": "0/-1", "above_valence_band_eV": 2.06, "below_conduction_band_eV": 0.15}], "formation_energy_with_fermi_level_at_valence_band_top_eV": {"+2": 2.09, "+1": 1.86, "0": 2.76, "-1": 4.82}, "formation_energy_with_fermi_level_in_mid_gap_eV": 2.76, "growth_for_these_energies": {"favours_the_defect": "most", "chemical_potentials_from_elements_at_0_K_eV": {"Se": -0.73}, "in_equilibrium_with": ["elemental Cu", "solid K₃Cu₃Nb₂Se₈ from the Materials Project", "solid KNb₂Se₄ (structure by analogy)"]}, "opposite_growth": {"chemical_potentials_from_elements_at_0_K_eV": {"Se": -0.03}, "in_equilibrium_with": ["solid Cu₃NbSe₄ from the Materials Project", "solid CuSe₂ from the Materials Project", "solid K₃CuNb₂Se₁₂ from the Materials Project"], "adds_to_formation_energy_eV": 0.71}, "unpaired_electrons": {"+1": 1, "0": 0, "-1": 1}, "capture_of_a_carrier": {"charge_before": 1, "captures": "electron", "zero_phonon_line_eV": 1.31, "relaxation_energy_eV": 0.58, "mean_phonon_energy_meV": 9, "huang_rhys_factor": 61.7, "classical_barrier_to_nonradiative_capture_eV": 0.23, "emission_peak_if_radiative_eV": 0.73, "emission_width_at_300_K_eV": 0.41}}, "structure": {"cell": {"a": 7.62, "b": 18.814, "c": 5.639}, "sites": [["K", "4b", 0.25, 0.1822, 0], ["Cu", "4a", 0, 0, 0.2634], ["Cu", "4b", 0.25, 0.3929, 0.2453], ["Nb", "4b", 0.25, 0.3895, 0.7454], ["Se", "4b", 0.25, 0.2868, 0.4904], ["Se", "4b", 0.25, 0.4972, 0.4972], ["Se", "8c", 0.0089, 0.1076, 0.4964]], "relaxed_in": "r²SCAN+rVV10", "starting_structure": "a measured one from the Crystallography Open Database"}, "ground_state": {"method": "r²SCAN+rVV10", "program": "our DFT code", "energy_above_hull_meV_per_atom": 0, "magnetic_order": "none"}, "notes_on_the_results": {"notes": ["Charges from +2 to −2 were calculated, in a supercell of 48 atoms whose images lie 9.5 Å apart. There, at one mean-value k-point, away from Γ, VASP relaxed twelve defect structures with PBEsol, and then, with r²SCAN+rVV10, the best at each charge that the defect held. A relaxation stops, often at its first step in the second functional, once it is predicted to gain under 4 meV more in the first or 8 meV in the second, and that gain is counted. One that runs out of steps may have up to 50 meV left. The size correction (after Kumagai and Oba) uses a static permittivity of 8.4 to 14.1 by axis. Of three sites it is on the one that is lowest at a charge of +2, by 0.27 and 0.46 eV in PBEsol. Its other charges were started only there, and on another site its levels may differ.", "Aligned by the mean electrostatic potential, HSE06's valence-band top lies 0.42 eV below r²SCAN+rVV10's, and its conduction-band bottom 0.21 eV above r²SCAN+rVV10's, whose gap is 1.59 eV with the supercell's settings. Unless it is said below, a deep level stays put while those edges move, so its depth changes by that edge's shift.", "At a charge of +1, with one unpaired electron and 84% of the atoms' spin on one Nb, its nearest Nb (at first 2.41 Å away) moves about 0.05 Å outwards, and its nearest Cu (at first 2.43 Å away) moves about 0.5 Å outwards. At a charge of 0, its nearest Nb (at first 2.41 Å away) moves about 0.05 Å outwards, and its nearest Cu (at first 2.43 Å away) moves about 0.3 Å inwards. At a charge of −1, with one unpaired electron and 57% of the atoms' spin on one Nb, its nearest Nb (at first 2.41 Å away) moves by under 0.05 Å on average, and its nearest Cu (at first 2.43 Å away) moves about 0.3 Å inwards.", "At a charge of +1 the defect can capture an electron from the conduction-band bottom, which frees 1.31 eV. The atoms then move, by 7.9 amu^½ Å in mass-weighted distance, and give 0.58 eV to phonons, so the emission peaks at 0.73 eV. Of that relaxation, 0.11 eV is the correction for the cell's size, mostly for the ions' polarisation beyond it. The motion and its forces are only those within the cell. By the forces that set off that motion, the phonons' mean energy is 9 meV, and so the Huang–Rhys factor is 62. That makes the band 0.17 eV wide at half its height in the cold, and 0.41 eV at 300 K. The two states' parabolas cross 0.23 eV up, which is the classical barrier to capture without light. Any error in HSE06's gap passes into these energies. Stiff modes rule the phonons' mean energy, so the Huang–Rhys factor is a lower bound. In our tests in GaN, this method's emission peaks were 0.15 to 0.9 eV too low.", "A separate search, for the crystal's doping limits, found this defect lower, with a formation energy at the valence-band top of 4.61 eV at a charge of −1, though perhaps on another site. So a stable charge or a level may be missing or wrong here.", "The level (0/−1) lies inside r²SCAN's own conduction band, and would leave the gap if it moved with that edge to HSE06's."]}, "run_times": {"this_property": ["Our DFT code, r²SCAN single point, 2 runs (16 atoms): 21 s (24 k-points) and 43 s (120 k-points) on 4 vCPUs (AMD EPYC).", "Our DFT code, r²SCAN single point with band energies (16 atoms, 24 k-points, bands at 50 k-points): 20 s on 16 vCPUs (AMD EPYC).", "Our DFT code, r²SCAN single point with band energies (16 atoms, 24 k-points, bands at 18 k-points): 38 s on 4 vCPUs (AMD EPYC).", "Our DFT code, HSE06 single point with band energies (16 atoms, 36 k-points, bands at 3 k-points): 4.2 min on 16 vCPUs (AMD EPYC).", "Our DFT code, r²SCAN single point with band energies (16 atoms, 48 k-points, bands at 4 k-points): 33 s on 4 vCPUs (Intel Xeon).", "Our DFT code, r²SCAN DFPT Γ-point phonons, permittivity and Born charges with their ground state (16 atoms, 48 k-points, further k-points of its own for the field's response): 1.9 min on 16 vCPUs (AMD EPYC).", "Our DFT code, r²SCAN DFPT Γ-point phonons with their ground state (16 atoms, 162 k-points): 2.4 min on 16 vCPUs (AMD EPYC).", "pydefect, finite-size charge corrections, 14 runs: 2 to 4 s each on 4 vCPUs (AMD EPYC), summing to 43 s.", "Its runs, timed or not, include those on the perfect crystal, and any on an element, but not those behind its hull of competing phases."]}}